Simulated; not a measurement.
{"formula": "Ba6Sr2RhAu", "space_group": "Fm-3m", "property": "Mössbauer parameters", "of": {"nucleus": "197Au"}, "method": {"name": "r²SCAN", "program": "dft", "known_error": "In our tests on ten salts, and no alloy, its splittings missed the measured ones by 0.4 mm/s on average, and by as much where they were small."}, "notes": ["The parameters are for atoms at rest. They are calculated with harder PAW data than usual. Velocities are for the γ ray of 77.3 keV.", "The line was fitted to shifts from −1.47 to +2.45 mm/s, so one outside that range may be further off.", "The values leave out spin–orbit coupling."], "structure": {"cell": {"a": 12.793}, "sites": [["Ba", "24e", 0.2408, 0, 0], ["Sr", "8c", 0.25, 0.25, 0.25], ["Rh", "4a", 0, 0, 0], ["Au", "4b", 0.5, 0.5, 0.5]], "relaxed_in": "r²SCAN", "starting_structure": "a calculated one from the Alexandria database"}, "values": {"sites": {"Au": {"isomer_shift_mm_per_s": null, "quadrupole_splitting_mm_per_s": 0}}}, "ground_state": {"method": "r²SCAN", "program": "dft", "energy_above_hull_meV_per_atom": 35, "magnetic_order": "none"}, "notes_on_the_results": {"notes": ["At Au the isomer shift comes out as +8.91 mm/s.", "By Löwdin's projections, Au's d orbitals hold 9.72 electrons. These counts move charge from anions to cations, so they compare only between sites with like neighbours, and to about 0.03 electron.", "The isomer shift is against a source in Pt, from the density at the nucleus by a straight line that is fitted to the measured shifts of 12 sites. It misses those by nearly a fifth of their range, so the shift isn't given as a value."]}, "run_times": {"this_property": ["r²SCAN single point with electric field gradients (10 atoms, 9×9×9 k-mesh, 800 eV cutoff): 37 s on 16 vCPUs (AMD EPYC).", "r²SCAN single point with electric field gradients (10 atoms, 7×7×7 k-mesh, 800 eV cutoff): 2.1 min on 4 vCPUs (AMD EPYC).", "r²SCAN single point (10 atoms, 6×6×6 k-mesh): 22 s on 4 vCPUs (AMD EPYC).", "Together these used 20 vCPU-minutes."]}}